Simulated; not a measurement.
{"formula": "Ca2PdAuN", "space_group": "P4/mmm", "property": "magnetic ground state among collinear orders", "method": {"name": "r²SCAN", "program": "dft", "known_error": "On metals with no moment on V to Ni or in an f shell in our tests, it told rightly whether a magnet has a net moment or is an antiferromagnet in 4 of 7, gave moments to 7 of 18 that have no magnetic order, and made weak magnets' moments several times too large. Its competing phases and elements may have used any of our builds. Put on one zero, their energies agreed within 0.13 meV per atom in nine of ten, but about one magnetic run in fifty ended in another state."}, "notes": ["The moments are spins alone, and a site's is that within a sphere whose radius is about 0.4 of its atom's shortest bond.", "The values with spin–orbit coupling rest on a further run, with no atom moved and the spins started along c. All the others leave it out."], "caution": "Some of these results are doubtful; see the notes after them.", "values": {"magnetic_order": "antiferromagnetic", "kind_of_order_is_decided_in_this_method": true, "net_moment_μB_per_formula_unit": 0.0, "site_moments_μB": {"Pd": [0.16, -0.16], "N": [0.17, -0.17]}, "with_spin_orbit": {"sizes_of_spin_moments_μB": {"Pd": 0.19, "N": 0.2}}, "without_it_on_the_same_k_points": {"sizes_of_spin_moments_μB": {"Pd": 0.18, "N": 0.19}}, "list_of_orders": [{"order": "the ground state's order (spins opposed in all of the Pd–Pd pairs at 4.90 Å)", "energy_meV_per_magnetic_atom": -5.2}, {"order": "no moments", "energy_meV_per_magnetic_atom": -0.1}, {"order": "parallel spins (0.1 μB on Pd)", "energy_meV_per_magnetic_atom": 0}, {"order": "spins opposed in half of the Pd–Pd pairs at 4.90 Å", "energy_meV_per_magnetic_atom": 1.7}]}, "structure": {"cell": {"a": 4.889, "c": 3.982}, "sites": [["Ca", "2e", 0, 0.5, 0.5], ["Pd", "1a", 0, 0, 0], ["Au", "1c", 0.5, 0.5, 0], ["N", "1b", 0, 0, 0.5]], "relaxed_in": "r²SCAN", "starting_structure": "a calculated one from the Alexandria database"}, "ground_state": {"method": "r²SCAN", "program": "dft", "energy_above_hull_meV_per_atom": 61}, "notes_on_the_results": {"notes": ["By their coarse meshes of k-points, the list's energies can be several meV off.", "Spins are parallel out to 3.98 Å, and opposed in all of the Pd–Pd pairs at 4.89 Å and in all at 6.31 Å. The spins form alternating (110) layers, 3.5 Å apart. The pairs that N bridges at over 140° are Pd–N–Pd at 3.98 Å (180°), all parallel. Only some starts reach its moments, and DFT often gives such a metal moments that the real one lacks, so this one's may not be real.", "This is the lowest state found from seven collinear starts. The list's distances and energies, per Pd, are from rougher runs with fewer k-points, on the structure relaxed from parallel spins. With the two compared states relaxed and with the full k-points, this state lies 5.6 meV per Pd below the state without moments."]}}